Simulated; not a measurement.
{"formula": "Rb2CuRhCl6", "space_group": "Fm-3m", "property": "effective masses", "method": {"name": "r²SCAN without spin–orbit coupling or phonons, as the bare bands' conductivity masses, averaged over each edge's carriers at 300 K", "program": "The DFT code and BoltzTraP2 26.3.1", "known_error": "We have no test on the edges of a gap that may lie between d levels, whose masses depend strongly on the functional."}, "notes": ["The distance to the next band is the least at one k-point, among the states within 0.1 eV of the edge.", "Spin–orbit coupling splits a degenerate valence top, and in our tests on nine cubic crystals made the holes' density-of-states mass 1.8 times lighter.", "The remaining notes are on the crystal's structure and ground state.", "r²SCAN binds monovalent Cu in halides too weakly against divalent Cu and the metal, by 0.3 to 0.5 eV for each Cu atom in our tests against measurement. So it makes the real CuCl, CuBr and CuI unstable, and halides with less Cu too stable.", "r²SCAN puts Cu's and Ag's filled d levels too high, so such a compound's gap is typically 1 to 2 eV too narrow, and can close."], "caution": "Some of these results are doubtful; see the notes after them.", "structure": {"cell": {"a": 9.756}, "sites": [["Rb", "8c", 0.25, 0.25, 0.25], ["Cu", "4a", 0, 0, 0], ["Rh", "4b", 0.5, 0.5, 0.5], ["Cl", "24e", 0.2544, 0, 0]], "relaxed_in": "r²SCAN", "starting_structure": "a calculated one from the Alexandria database"}, "values": {"electron_mass_mₑ": 0.47, "electron_density_of_states_mass_mₑ": 1.0, "effective_density_of_conduction_states_at_300_K_per_cm3": 2.7e+19, "conduction_bottom_at": "X", "distance_to_the_next_conduction_band_eV": 1.79, "hole_mass_mₑ": 0.69, "hole_density_of_states_mass_mₑ": 6.9, "effective_density_of_valence_states_at_300_K_per_cm3": 4.6e+20, "valence_top_at": "L", "distance_to_the_next_valence_band_eV": 0.0}, "ground_state": {"method": "r²SCAN", "program": "dft", "energy_above_hull_meV_per_atom": 16, "magnetic_order": "none"}, "notes_on_the_results": {"notes": ["Two bands meet at the valence top, to within 5 meV.", "The gap of these bands, 0.58 eV, is well under HSE06's with spin–orbit coupling, 1.46, but HSE06 can overstate the gaps of such compounds, so either may be the nearer."]}, "run_times": {"this_property": ["r²SCAN single point with band energies, 3 runs (10 atoms, 5×5×5 k-mesh): from 8 s (bands at 1 k-point) to 19 s (bands at 86 k-points) on 4 vCPUs (AMD EPYC), summing to 36 s.", "r²SCAN single point with band energies, 4 runs (10 atoms, 5×5×5 k-mesh): from 8 s (bands at 259 k-points) to 14 s (bands at 320 k-points) on 16 vCPUs (AMD EPYC), summing to 43 s.", "BoltzTraP2, band interpolation and Boltzmann transport (10 atoms, 6 bands, 574 irreducible k-points): 14 s on 4 vCPUs (Intel Xeon).", "Together these used 15 vCPU-minutes."]}}